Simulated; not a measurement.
{"formula": "NdPd2Si2", "space_group": "I4/mmm", "property": "phonon spectrum", "method": {"name": "harmonic phonons by finite displacements in r²SCAN", "program": "Our DFT code for the forces and phonopy 4.13 for the interpolation, with our own scripts for the force constants and sums", "known_error": "In our tests on crystals that r²SCAN makes metals without moments, the entropy at 298 K was typically 2% from the measured one and at worst 13% too low (13 crystals), the highest optical frequency at Γ, without any longitudinal shift, typically 4% and at worst 14% (14), and the zone's boundary wasn't tested."}, "notes": ["The force constants are from frozen waves at 10 distinct wavevectors, on a superlattice that is at least 11 Å across.", "The electrons are smeared by 0.15 eV, which weakens any anomaly that comes from the Fermi surface.", "The sums over the modes are given whether or not the crystal survives to each temperature, and leave out anharmonicity, thermal expansion and the electrons' part.", "The sums also lack the part of the 4f electrons that are held in the core.", "The k-points can move a metal's low modes far: in our tests a denser mesh raised one by half in one metal, and made a large imaginary one real in another.", "An instability that the Fermi surface causes between the calculated wavevectors could be missed, as could a weak one to a uniform strain.", "The Debye temperature is that of a Debye spectrum with the same mean frequency, and can lie far from the usual one, which rests on the sound waves.", "The dispersion's lines are in the reciprocal axes of the conventional cell, and run from Γ up to the wave that doubles the primitive cell. A point with * is interpolated, which is least sure for the lowest branches, and can make a real mode imaginary.", "Wavevectors q are in the reciprocal axes of the conventional cell.", "Our tests of these vibrations against measurement had no crystal with a partly filled 4f shell in the core.", "The remaining notes are on the crystal's structure and ground state.", "Nd is calculated as trivalent, with its 4f electrons held in the core, so their moment and levels are left out. Its PAW file is pslibrary's, regenerated with an added f projector that was set by agreement with VASP."], "caution": "The crystal's structure or ground state is in some doubt; see the notes after the results.", "structure": {"cell": {"a": 4.223, "c": 9.918}, "sites": [["Nd", "2a", 0, 0, 0], ["Pd", "4d", 0, 0.5, 0.25], ["Si", "4e", 0, 0, 0.38]], "relaxed_in": "r²SCAN", "starting_structure": "a calculated one from the Materials Project"}, "values": {"has_imaginary_modes": false, "highest_frequency_cm-1": 401, "optical_frequencies_at_gamma_cm-1": [115, 119, 119, 120, 120, 145, 258, 281, 281, 297, 297, 394], "frequencies_at_zone_boundary_cm-1": {"q = (1/2, 0, 1/2)": [85, 86, 97, 99, 102, 114, 124, 127, 137, 246, 280, 290, 291, 294, 379], "q = (0, 0, 1)": [85, 85, 94, 94, 110, 120, 120, 124, 136, 258, 282, 282, 290, 290, 401], "q = (1/2, 1/2, 0)": [93, 95, 107, 114, 115, 116, 120, 138, 158, 244, 284, 287, 299, 303, 353]}, "dispersion_cm-1": {"(ζ, 0, 0)": {"ζ = 0": [0, 0, 0, 115, 119, 119, 120, 120, 145, 258, 281, 281, 297, 297, 394], "ζ = 1/4*": [47, 58, 89, 107, 109, 118, 119, 124, 137, 252, 280, 282, 296, 301, 389], "ζ = 1/2": [83, 88, 97, 97, 101, 114, 123, 133, 136, 245, 280, 289, 291, 301, 377], "ζ = 3/4*": [80, 80, 96, 103, 109, 114, 121, 126, 138, 252, 284, 287, 290, 294, 388], "ζ = 1": [85, 85, 94, 94, 110, 120, 120, 124, 136, 258, 282, 282, 290, 290, 401]}, "(ζ, ζ, 0)": {"ζ = 0": [0, 0, 0, 115, 119, 119, 120, 120, 145, 258, 281, 281, 297, 297, 394], "ζ = 1/8*": [41, 43, 62, 111, 111, 118, 123, 124, 140, 255, 281, 282, 297, 299, 392], "ζ = 1/4": [76, 79, 100, 104, 109, 117, 122, 127, 137, 247, 283, 285, 295, 303, 382], "ζ = 3/8*": [97, 102, 103, 106, 107, 112, 125, 140, 144, 244, 284, 290, 294, 304, 364], "ζ = 1/2": [93, 95, 107, 114, 115, 116, 120, 138, 158, 244, 284, 287, 299, 303, 353]}, "(0, 0, ζ)": {"ζ = 0": [0, 0, 0, 115, 119, 119, 120, 120, 145, 258, 281, 281, 297, 297, 394], "ζ = 1/4*": [26, 26, 43, 115, 116, 116, 121, 121, 142, 259, 281, 281, 296, 296, 395], "ζ = 1/2": [51, 51, 81, 111, 111, 118, 121, 121, 137, 260, 281, 281, 295, 295, 397], "ζ = 3/4*": [72, 72, 102, 102, 104, 120, 120, 122, 134, 259, 282, 282, 292, 292, 400], "ζ = 1": [85, 85, 94, 94, 110, 120, 120, 124, 136, 258, 282, 282, 290, 290, 401]}}, "density_of_states": {"bin_width_cm-1": 25, "percent_of_modes": [0, 1, 4, 12, 31, 12, 1, 0, 0, 5, 2, 23, 4, 0, 2, 5, 0]}, "mean_frequency_cm-1": 184, "mean_frequency_by_element_cm-1": {"Nd": 110, "Pd": 121, "Si": 285}, "debye_temperature_of_the_mean_frequency_K": 354, "widest_gap_cm-1": 83, "branch_groups": [{"branches": 9, "range_cm-1": [0, 160], "kinetic_energy_percent": {"Pd": 62, "Nd": 33}}, {"branches": 1, "range_cm-1": [243, 260], "kinetic_energy_percent": {"Si": 85, "Pd": 15}}, {"branches": 4, "range_cm-1": [279, 304], "kinetic_energy_percent": {"Si": 93}}, {"branches": 1, "range_cm-1": [353, 401], "kinetic_energy_percent": {"Si": 99}}], "zero_point_energy_meV_per_atom": 34.3, "vibrational_free_energy_meV_per_atom": {"50 K": 34, "100 K": 30, "200 K": 12, "298 K": -17, "600 K": -147, "1000 K": -379}, "vibrational_entropy_J_per_K_mol_atoms": {"50 K": 3.3, "100 K": 10.9, "200 K": 23.6, "298 K": 32.5, "600 K": 49.1, "1000 K": 61.7}, "isochoric_heat_capacity_J_per_K_mol_atoms": {"50 K": 7.3, "100 K": 14.9, "200 K": 21.1, "298 K": 23.0, "600 K": 24.4, "1000 K": 24.8}, "isochoric_specific_heat_at_298_K_J_per_g_K": 0.279, "mean_on_site_force_constant_N_per_m": {"Nd": 111, "Pd": 106, "Si": 141}, "rms_displacement_along_one_axis_at_298_K_Å": {"Nd": 0.073, "Pd": 0.082, "Si": 0.077}, "rms_displacement_along_one_axis_at_0_K_Å": {"Nd": 0.034, "Pd": 0.038, "Si": 0.049}, "rms_displacement_by_axis_at_298_K_Å": {"Nd": {"c": 0.074, "perpendicular to c": 0.072}, "Pd": {"c": 0.079, "perpendicular to c": 0.083}, "Si": {"c": 0.077, "perpendicular to c": 0.078}}}, "ground_state": {"method": "r²SCAN", "program": "our DFT code", "energy_above_hull_meV_per_atom": 0, "magnetic_order_without_4f_moments": "none"}, "notes_on_the_results": {"notes": ["The zone's boundary is listed only where a wave doubles the cell. The softest mode there has 85% of its kinetic energy on Pd, and moves the atoms mostly perpendicular to c. Pd moves furthest.", "The remaining notes are on the crystal's structure and ground state.", "Learned potentials relaxed some other structures of this formula and put them higher, and DFT didn't calculate them, so one may still be lower."]}, "run_times": {"this_property": ["Our DFT code, r²SCAN single point (5 atoms, 1,152 k-points): 17 s on 4 vCPUs (Intel Xeon).", "Our DFT code, r²SCAN single point, 35 runs: from 16 s (5 atoms, 1,152 k-points) to 3.4 min (20 atoms, 288 k-points) on 16 vCPUs, summing to 51 min.", "phonopy, phonon spectrum and thermal properties from given force constants (5 atoms): 3 s on 4 vCPUs (AMD EPYC).", "phonopy, phonon density of states from given force constants (5 atoms): 2 s on 4 vCPUs (AMD EPYC).", "phonopy, phonon dispersion from given force constants (5 atoms): 1 s on 4 vCPUs (AMD EPYC).", "Together these used 14 vCPU-hours."]}}